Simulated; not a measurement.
{"material": "amorphous La₀.₅Si₀.₅O₁.₀₇N₀.₄₆ on GaN", "family": "amorphous insulators on GaN and silicon carbide", "design": {"channel": "GaN", "host": "La", "guest": "Si", "share": 0.5, "nitrogen": 0.3}, "what": "one cell of amorphous La₀.₅Si₀.₅O₁.₀₇N₀.₄₆", "formula": "La21N19O45Si21", "method": "Quenched from the melt with the learned potential PET-MAD, which also gave the vibrations, and relaxed with its cell in r²SCAN (our DFT code). The gap with vibrations is from one snapshot, so its difference from the gap at rest is noisy. A gap is at Γ. It passes over one filled level for every 20 anions, and up to as many empty ones that are spread over fewer than ten atoms. The optical permittivity is from r²SCAN in VASP.", "check_against_measurements": {"summary": "Barriers for holes were compared with 18 photoemission values from three groups, mostly of simple oxides on GaN. A change of insulator within one group's values was 0.63 eV off, against 1.03 eV for predicting no change, but among the metal oxides alone it was hardly better than predicting no change. Barriers for electrons failed the same check (1.6 eV off, no better than no change), and oxynitrides, the interface's own dipole and the other properties are unchecked.", "properties": {"barrier for holes": {"bar": "missed, with an error in a change of 0.63 eV, where 0.5 was allowed and predicting no change gives 1.03", "least_change_taken_as_resolved": "0.65 eV"}}, "failed": {"barrier for electrons": "an error in a change of 1.63 eV, against a bar of 0.50 and 1.60 for predicting no change"}}, "known_limit": "Against 12 measured cases on GaN and SiC, ten of this method's conduction edges were within about 0.8 eV, as often high as low. MgO's was about 3 eV too low, and that of an oxide of Al and Ti 1.5 eV too high. So a change in the barrier for electrons between insulators was no better than predicting none.", "caveats": ["By our own rule, a cell is partly crystallised if its cations' strongest Bragg peak is over half a perfect crystal's. Glassy ones have 0.15 to 0.4 of it, and some lie between.", "The hybrid's gaps of these glasses can miss those of real films by about 2 eV either way. Silica's is 9.9 eV against a measured 8.9 (Afanas'ev and Stesmans, 2000), and MgO's barriers on GaN are 2.3 eV for holes and 0.1 for electrons, against a measured 1.2 and 2.8 (Supardan and colleagues, 2019)."], "quench_ps": 13.8, "partly_crystallised": false, "density_g_cm3": 4.878, "optical_permittivity_zz": 3.894, "gap_ev": {"r2scan": 3.546, "hse06": 4.556, "dielectric_dependent_pbe0": 5.359, "dielectric_dependent_pbe0_with_vibrations": 5.174}, "cations": {"La": {"anions_around": 7.143, "median_bond_angstrom": 2.539}, "Si": {"anions_around": 4.0, "median_bond_angstrom": 1.677}}, "largest_force_left_ev_angstrom": 0.038, "structure_from_learned_potential": {"lattice_angstrom": [[11.46, 0.0, 0.0], [0.0, 11.46, 0.0], [0.0, 0.0, 11.46]], "sites_fractional": [["O", 0.0092, 0.2563, 0.8114], ["O", 0.2682, 0.8463, 0.183], ["O", 0.958, 0.351, 0.1947], ["O", 0.1558, 0.4147, 0.7334], ["N", 0.4577, 0.7406, 0.2804], ["N", 0.1806, 0.6027, 0.8571], ["Si", 0.7377, 0.0836, 0.0421], ["Si", 0.2332, 0.4694, 0.8479], ["Si", 0.6876, 0.7598, 0.7897], ["O", 0.8642, 0.6635, 0.0882], ["La", 0.6808, 0.0767, 0.3353], ["O", 0.6669, 0.6756, 0.3844], ["N", 0.0396, 0.1411, 0.2484], ["Si", 0.7609, 0.1022, 0.5915], ["Si", 0.2677, 0.1354, 0.6566], ["O", 0.5557, 0.2963, 0.6772], ["La", 0.4339, 0.8912, 0.7954], ["Si", 0.3793, 0.7789, 0.4041], ["O", 0.0366, 0.9152, 0.9754], ["O", 0.2078, 0.5765, 0.5523], ["La", 0.0038, 0.3657, 0.9997], ["La", 0.9964, 0.1183, 0.4699], ["La", 0.6798, 0.8118, 0.0928], ["O", 0.605, 0.2733, 0.271], ["N", 0.5186, 0.077, 0.7419], ["N", 0.384, 0.155, 0.5535], ["La", 0.9398, 0.5344, 0.2722], ["O", 0.4007, 0.4952, 0.6085], ["O", 0.7986, 0.8876, 0.2666], ["N", 0.2322, 0.7338, 0.3835], ["La", 0.5985, 0.5451, 0.5651], ["O", 0.9406, 0.6178, 0.8778], ["O", 0.3729, 0.4632, 0.8389], ["O", 0.627, 0.132, 0.5372], ["Si", 0.1854, 0.1616, 0.2562], ["N", 0.151, 0.2185, 0.5951], ["La", 0.6658, 0.3586, 0.0845], ["N", 0.6551, 0.1459, 0.9349], ["O", 0.0817, 0.7728, 0.7352], ["La", 0.1621, 0.8704, 0.5641], ["N", 0.3135, 0.731, 0.6925], ["O", 0.2386, 0.0992, 0.378], ["O", 0.7445, 0.4502, 0.2528], ["Si", 0.1627, 0.8198, 0.2832], ["La", 0.9601, 0.9536, 0.1613], ["La", 0.2613, 0.3676, 0.4818], ["La", 0.7524, 0.3159, 0.7858], ["N", 0.3663, 0.9126, 0.4612], ["O", 0.2406, 0.1129, 0.1353], ["N", 0.0053, 0.6735, 0.4698], ["Si", 0.1288, 0.2713, 0.7371], ["O", 0.4257, 0.6826, 0.5012], ["La", 0.9793, 0.5844, 0.6759], ["Si", 0.2077, 0.7305, 0.7936], ["O", 0.8116, 0.9661, 0.0078], ["O", 0.941, 0.4067, 0.4582], ["O", 0.6976, 0.3802, 0.4635], ["O", 0.6015, 0.4161, 0.8971], ["N", 0.8318, 0.18, 0.1058], ["O", 0.446, 0.3218, 0.0724], ["O", 0.8433, 0.1987, 0.3431], ["O", 0.0134, 0.9843, 0.6302], ["Si", 0.3836, 0.7594, 0.1474], ["La", 0.4451, 0.2666, 0.8679], ["O", 0.5702, 0.6957, 0.7344], ["O", 0.2629, 0.9979, 0.6927], ["O", 0.7994, 0.7624, 0.6961], ["O", 0.4659, 0.0836, 0.3321], ["Si", 0.5202, 0.1673, 0.6262], ["O", 0.247, 0.8282, 0.8906], ["La", 0.8267, 0.8046, 0.4502], ["Si", 0.369, 0.0544, 0.4289], ["N", 0.7677, 0.088, 0.7365], ["Si", 0.9147, 0.2204, 0.2238], ["O", 0.3309, 0.6369, 0.0961], ["O", 0.3905, 0.0494, 0.9506], ["O", 0.832, 0.2351, 0.5797], ["Si", 0.8269, 0.3753, 0.5314], ["Si", 0.8278, 0.6038, 0.963], ["O", 0.2341, 0.2945, 0.2823], ["N", 0.7099, 0.6774, 0.9141], ["La", 0.2016, 0.0356, 0.9323], ["N", 0.8101, 0.0041, 0.496], ["Si", 0.6391, 0.3965, 0.3329], ["O", 0.0816, 0.5196, 0.109], ["O", 0.8195, 0.4587, 0.9751], ["O", 0.0927, 0.922, 0.3525], ["O", 0.5993, 0.617, 0.1489], ["O", 0.154, 0.5095, 0.35], ["La", 0.2761, 0.4495, 0.1521], ["La", 0.0845, 0.7025, 0.0166], ["Si", 0.3393, 0.622, 0.6006], ["La", 0.5066, 0.5916, 0.9281], ["O", 0.2039, 0.3845, 0.9599], ["La", 0.9131, 0.9241, 0.7914], ["N", 0.2532, 0.2044, 0.7903], ["Si", 0.1393, 0.625, 0.4322], ["O", 0.6391, 0.0288, 0.1357], ["N", 0.6495, 0.8976, 0.837], ["O", 0.4698, 0.809, 0.0462], ["Si", 0.6475, 0.0473, 0.8154], ["La", 0.4492, 0.1242, 0.1298], ["O", 0.0579, 0.7571, 0.2123], ["Si", 0.5656, 0.6265, 0.2891], ["N", 0.8023, 0.4643, 0.648], ["N", 0.5259, 0.4931, 0.3485]]}, "structure_after_r2scan": {"lattice_angstrom": [[11.583, 0.137, -0.111], [0.137, 11.24, -0.368], [-0.111, -0.368, 11.763]], "sites_fractional": [["O", 0.0373, 0.2244, 0.8274], ["O", 0.253, 0.8458, 0.1978], ["O", 0.9679, 0.3555, 0.1737], ["O", 0.1447, 0.4052, 0.7431], ["N", 0.4295, 0.7109, 0.284], ["N", 0.1801, 0.6037, 0.8535], ["Si", 0.7374, 0.0838, 0.0416], ["Si", 0.2377, 0.4673, 0.844], ["Si", 0.6902, 0.751, 0.7991], ["O", 0.8588, 0.6633, 0.0925], ["La", 0.6905, 0.1063, 0.3269], ["O", 0.6661, 0.7294, 0.2884], ["N", 0.0433, 0.1502, 0.2551], ["Si", 0.7616, 0.099, 0.589], ["Si", 0.2796, 0.1296, 0.6484], ["O", 0.5545, 0.3069, 0.6713], ["La", 0.4361, 0.8907, 0.7747], ["Si", 0.3604, 0.7651, 0.405], ["O", 0.0423, 0.9227, 0.9655], ["O", 0.1807, 0.5875, 0.5535], ["La", 0.0133, 0.3844, 0.9835], ["La", 0.9934, 0.1164, 0.4639], ["La", 0.6861, 0.8165, 0.1067], ["O", 0.6201, 0.3036, 0.2916], ["N", 0.5233, 0.0859, 0.7382], ["N", 0.389, 0.1473, 0.5493], ["La", 0.9468, 0.555, 0.2456], ["O", 0.3674, 0.4744, 0.5852], ["O", 0.8114, 0.9153, 0.2488], ["N", 0.2116, 0.731, 0.3852], ["La", 0.5771, 0.5079, 0.5907], ["O", 0.9452, 0.596, 0.8951], ["O", 0.3752, 0.4623, 0.826], ["O", 0.6286, 0.1321, 0.5373], ["Si", 0.187, 0.1656, 0.2464], ["N", 0.1512, 0.1979, 0.5974], ["La", 0.6522, 0.3637, 0.0986], ["N", 0.6655, 0.1462, 0.9316], ["O", 0.0848, 0.7758, 0.7395], ["La", 0.1515, 0.8687, 0.5692], ["N", 0.3154, 0.7177, 0.696], ["O", 0.255, 0.1026, 0.3557], ["O", 0.7673, 0.4645, 0.2563], ["Si", 0.1479, 0.824, 0.2924], ["La", 0.966, 0.9719, 0.1454], ["La", 0.2092, 0.3617, 0.4806], ["La", 0.7433, 0.3133, 0.7984], ["N", 0.3565, 0.9074, 0.4543], ["O", 0.2258, 0.1101, 0.1202], ["N", 0.9843, 0.6777, 0.4542], ["Si", 0.1363, 0.2569, 0.738], ["O", 0.4016, 0.6697, 0.4989], ["La", 0.9722, 0.587, 0.6884], ["Si", 0.2114, 0.729, 0.7928], ["O", 0.8095, 0.9598, 0.0057], ["O", 0.9801, 0.3909, 0.5276], ["O", 0.7382, 0.3992, 0.4737], ["O", 0.5904, 0.4149, 0.912], ["N", 0.8287, 0.1716, 0.1232], ["O", 0.4442, 0.2962, 0.0831], ["O", 0.8581, 0.2319, 0.3462], ["O", 0.0048, 0.9808, 0.6337], ["Si", 0.3717, 0.7608, 0.1592], ["La", 0.4446, 0.2573, 0.8802], ["O", 0.5788, 0.6792, 0.7361], ["O", 0.2717, 0.9915, 0.6851], ["O", 0.8107, 0.7474, 0.7246], ["O", 0.4797, 0.0667, 0.333], ["Si", 0.5214, 0.1699, 0.6235], ["O", 0.2568, 0.8318, 0.8874], ["La", 0.8254, 0.8139, 0.4106], ["Si", 0.3758, 0.0482, 0.4205], ["N", 0.7647, 0.0797, 0.7292], ["Si", 0.9218, 0.2344, 0.2238], ["O", 0.3239, 0.6488, 0.077], ["O", 0.3889, 0.046, 0.9379], ["O", 0.8342, 0.2292, 0.5898], ["Si", 0.8475, 0.3723, 0.5623], ["Si", 0.825, 0.5979, 0.9677], ["O", 0.2347, 0.3012, 0.2716], ["N", 0.7077, 0.6762, 0.9227], ["La", 0.197, 0.0422, 0.9121], ["N", 0.8119, 0.0109, 0.4811], ["Si", 0.6779, 0.424, 0.3496], ["O", 0.0971, 0.5291, 0.1032], ["O", 0.8117, 0.4511, 0.9795], ["O", 0.0832, 0.9316, 0.3666], ["O", 0.5608, 0.5683, 0.1442], ["O", 0.1356, 0.5053, 0.3489], ["La", 0.2898, 0.4468, 0.1495], ["La", 0.1043, 0.711, 0.0172], ["Si", 0.3199, 0.6114, 0.592], ["La", 0.5014, 0.5938, 0.93], ["O", 0.2219, 0.3889, 0.9569], ["La", 0.9134, 0.9266, 0.7912], ["N", 0.2694, 0.2044, 0.7797], ["Si", 0.1185, 0.6261, 0.4306], ["O", 0.6362, 0.0395, 0.1288], ["N", 0.6425, 0.8954, 0.8286], ["O", 0.465, 0.836, 0.0942], ["Si", 0.6496, 0.0458, 0.8101], ["La", 0.4336, 0.0764, 0.1275], ["O", 0.0455, 0.7678, 0.2111], ["Si", 0.5624, 0.6307, 0.2786], ["N", 0.8068, 0.4574, 0.6797], ["N", 0.5797, 0.5337, 0.3839]]}, "run_times": ["r²SCAN and HSE06 on the channel's crystal in our DFT code (4 atoms): 11 s on 16 vCPUs (Intel Xeon).", "melt, quench and vibrations of the glass with PET-MAD, 6 runs (106 atoms): 1,313 to 2,566 s each on 4 vCPUs (AMD EPYC, Intel Xeon).", "r²SCAN relaxation of the glass in our DFT code, 6 runs (106 atoms): 269 to 445 s each on 16 vCPUs (AMD EPYC, Intel Xeon).", "levels of the glass in our DFT code, once with HSE06 and twice with dielectric-dependent PBE0, 6 runs (106 atoms): 243 to 500 s each on 16 vCPUs (AMD EPYC, Intel Xeon).", "melt and quench of the insulator on the channel with PET-MAD, 10 runs (287 atoms): 1,179 to 2,441 s each on 16 vCPUs (AMD EPYC).", "r²SCAN relaxation of the stack in our DFT code, 10 runs (377 atoms): 474 to 2,913 s each on 16 vCPUs (AMD EPYC, Intel Xeon)."]}